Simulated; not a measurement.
{"formula": "C17H16O", "space_group": "P2_1", "property": "electric field gradients and quadrupole couplings", "method": {"name": "r²SCAN+rVV10", "program": "dft", "known_error": "In our tests on 74 crystals, 83 quadrupole couplings of various elements lay typically 10% from the measured ones, and within 25% four times in five, though small ones can be far off."}, "notes": ["The gradients are for atoms at rest. Vzz is the tensor's principal value of largest size. A coupling is the size of eQVzz/h, for the isotope's tabulated quadrupole moment Q (Stone, IAEA, INDC(NDS)-0833, 2021). A site's number counts its element's sites in the structure's order.", "Our tests had no ²H. Where water or a CH₃, NH₃ or NH₄ group turns, a measured coupling is an average, and can be far smaller.", "The remaining notes are on the crystal's structure and ground state.", "In a crystal of molecules, the gap in r²SCAN+rVV10 was typically 35 to 45% narrower than by G₀W₀ in our tests."], "values": {"sites": {"C1": {"Vzz_1e21_V_per_m2": 2.0, "asymmetry": 0.24}, "C2": {"Vzz_1e21_V_per_m2": -0.9, "asymmetry": 0.2}, "C3": {"Vzz_1e21_V_per_m2": 2.83, "asymmetry": 0.07}, "C4": {"Vzz_1e21_V_per_m2": 1.98, "asymmetry": 0.24}, "C5": {"Vzz_1e21_V_per_m2": 2.59, "asymmetry": 0.63}, "C6": {"Vzz_1e21_V_per_m2": 2.4, "asymmetry": 0.66}, "C7": {"Vzz_1e21_V_per_m2": 2.36, "asymmetry": 0.65}, "C8": {"Vzz_1e21_V_per_m2": 1.94, "asymmetry": 0.06}, "C9": {"Vzz_1e21_V_per_m2": 2.12, "asymmetry": 0.42}, "C10": {"Vzz_1e21_V_per_m2": 4.32, "asymmetry": 0.08}, "C11": {"Vzz_1e21_V_per_m2": 1.77, "asymmetry": 0.73}, "C12": {"Vzz_1e21_V_per_m2": 2.38, "asymmetry": 0.64}, "C13": {"Vzz_1e21_V_per_m2": 1.94, "asymmetry": 0.13}, "C14": {"Vzz_1e21_V_per_m2": 2.22, "asymmetry": 0.7}, "C15": {"Vzz_1e21_V_per_m2": -3.62, "asymmetry": 0.2}, "C16": {"Vzz_1e21_V_per_m2": 2.9, "asymmetry": 0.14}, "C17": {"Vzz_1e21_V_per_m2": 2.32, "asymmetry": 0.27}, "H1": {"Vzz_1e21_V_per_m2": 2.9, "asymmetry": 0.09, "isotope": "2H", "quadrupole_coupling_size_MHz": 0.2, "highest_NQR_line_MHz": 0.154}, "H2": {"Vzz_1e21_V_per_m2": 2.8, "asymmetry": 0.1, "isotope": "2H", "quadrupole_coupling_size_MHz": 0.194, "highest_NQR_line_MHz": 0.15}, "H3": {"Vzz_1e21_V_per_m2": 2.69, "asymmetry": 0.01, "isotope": "2H", "quadrupole_coupling_size_MHz": 0.186, "highest_NQR_line_MHz": 0.14}, "H4": {"Vzz_1e21_V_per_m2": 2.83, "asymmetry": 0.07, "isotope": "2H", "quadrupole_coupling_size_MHz": 0.195, "highest_NQR_line_MHz": 0.15}, "H5": {"Vzz_1e21_V_per_m2": 2.7, "asymmetry": 0.08, "isotope": "2H", "quadrupole_coupling_size_MHz": 0.186, "highest_NQR_line_MHz": 0.144}, "H6": {"Vzz_1e21_V_per_m2": 2.64, "asymmetry": 0.09, "isotope": "2H", "quadrupole_coupling_size_MHz": 0.183, "highest_NQR_line_MHz": 0.141}, "H7": {"Vzz_1e21_V_per_m2": 2.81, "asymmetry": 0.07, "isotope": "2H", "quadrupole_coupling_size_MHz": 0.195, "highest_NQR_line_MHz": 0.149}, "H8": {"Vzz_1e21_V_per_m2": 2.86, "asymmetry": 0.1, "isotope": "2H", "quadrupole_coupling_size_MHz": 0.198, "highest_NQR_line_MHz": 0.153}, "H9": {"Vzz_1e21_V_per_m2": 2.85, "asymmetry": 0.07, "isotope": "2H", "quadrupole_coupling_size_MHz": 0.197, "highest_NQR_line_MHz": 0.151}, "H10": {"Vzz_1e21_V_per_m2": 2.88, "asymmetry": 0.08, "isotope": "2H", "quadrupole_coupling_size_MHz": 0.199, "highest_NQR_line_MHz": 0.153}, "H11": {"Vzz_1e21_V_per_m2": 2.78, "asymmetry": 0.09, "isotope": "2H", "quadrupole_coupling_size_MHz": 0.192, "highest_NQR_line_MHz": 0.149}, "H12": {"Vzz_1e21_V_per_m2": 2.82, "asymmetry": 0.09, "isotope": "2H", "quadrupole_coupling_size_MHz": 0.195, "highest_NQR_line_MHz": 0.151}, "H13": {"Vzz_1e21_V_per_m2": 2.89, "asymmetry": 0.09, "isotope": "2H", "quadrupole_coupling_size_MHz": 0.2, "highest_NQR_line_MHz": 0.154}, "H14": {"Vzz_1e21_V_per_m2": 2.86, "asymmetry": 0.07, "isotope": "2H", "quadrupole_coupling_size_MHz": 0.198, "highest_NQR_line_MHz": 0.152}, "H15": {"Vzz_1e21_V_per_m2": 2.88, "asymmetry": 0.09, "isotope": "2H", "quadrupole_coupling_size_MHz": 0.199, "highest_NQR_line_MHz": 0.154}, "H16": {"Vzz_1e21_V_per_m2": 2.91, "asymmetry": 0.06, "isotope": "2H", "quadrupole_coupling_size_MHz": 0.201, "highest_NQR_line_MHz": 0.154}, "O": {"Vzz_1e21_V_per_m2": 17.3, "asymmetry": 0.72, "Vzz_axis": "at 31° to its shortest bond (to C)", "isotope": "17O", "quadrupole_coupling_size_MHz": 10.7, "highest_NQR_line_MHz": 2.97}}}, "structure": {"cell": {"a": 5.998, "b": 7.289, "c": 13.324, "beta": 95.98}, "sites": [["C", "2a", 0.0177, 0, 0.4274], ["C", "2a", 0.076, 0.7451, 0.2508], ["C", "2a", 0.0766, 0.8375, 0.0281], ["C", "2a", 0.1206, 0.8354, 0.9276], ["C", "2a", 0.1438, 0.2871, 0.7082], ["C", "2a", 0.1638, 0.3991, 0.6299], ["C", "2a", 0.1824, 0.9154, 0.2101], ["C", "2a", 0.215, 0.0801, 0.3775], ["C", "2a", 0.2271, 0.9149, 0.1036], ["C", "2a", 0.2411, 0.8174, 0.7304], ["C", "2a", 0.2409, 0.0606, 0.2702], ["C", "2a", 0.2417, 0.6579, 0.3299], ["C", "2a", 0.2517, 0.9191, 0.4519], ["C", "2a", 0.3142, 0.7374, 0.4179], ["C", "2a", 0.3206, 0.9102, 0.9013], ["C", "2a", 0.4252, 0.9916, 0.0744], ["C", "2a", 0.4719, 0.9904, 0.9751], ["H", "2a", 0.0005, 0.7727, 0.8717], ["H", "2a", 0.0325, 0.5848, 0.5121], ["H", "2a", 0.0438, 0.6478, 0.1889], ["H", "2a", 0.0801, 0.2783, 0.9532], ["H", "2a", 0.0858, 0.8946, 0.712], ["H", "2a", 0.201, 0.6781, 0.7529], ["H", "2a", 0.2939, 0.2233, 0.7454], ["H", "2a", 0.2704, 0.2112, 0.4098], ["H", "2a", 0.3307, 0.4223, 0.6075], ["H", "2a", 0.3083, 0.5244, 0.3122], ["H", "2a", 0.3152, 0.1783, 0.2361], ["H", "2a", 0.3325, 0.8108, 0.6641], ["H", "2a", 0.3286, 0.9586, 0.5259], ["H", "2a", 0.3725, 0.5468, 0.0461], ["H", "2a", 0.4337, 0.6636, 0.4697], ["H", "2a", 0.4519, 0.5473, 0.8683], ["O", "2a", 0.3857, 0.907, 0.8063]], "relaxed_in": "r²SCAN+rVV10", "starting_structure": "a measured one from the Crystallography Open Database"}, "ground_state": {"method": "r²SCAN+rVV10", "program": "dft", "energy_above_hull_meV_per_atom": 230, "magnetic_order": "none"}, "notes_on_the_results": {"notes": ["By Löwdin's projections, O's p orbital along the axis of Vzz holds 1.25 electrons, and the two across it 1.73 each on average. These counts move charge from anions to cations, so they compare only between sites with like neighbours, and to about 0.03 electron. In our tests such counts followed large changes of a gradient, but not always those of about 10%.", "The remaining notes are on the crystal's structure and ground state.", "Its volume ends 5% smaller than in the measured structure from which it began. The calculation leaves out thermal and zero-point expansion."]}, "run_times": {"this_property": ["r²SCAN+rVV10 single point with electric field gradients (68 atoms, 72 k-points): 27 s on 16 vCPUs (AMD EPYC).", "r²SCAN+rVV10 single point (68 atoms, 72 k-points): 47 s on 16 vCPUs (AMD EPYC).", "Together these used 20 vCPU-minutes."]}}